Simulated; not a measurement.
{"formula": "Cu2AlTe3", "space_group": "Cc", "property": "band gap", "method": {"name": "HSE06, without phonons or spin–orbit coupling, but for the values that name the coupling", "program": "dft", "known_error": "In our tests HSE06 closed several narrow gaps, of up to 0.3 eV, and an optical one of 0.75 eV. A zero can also be false where the real crystal has a lower symmetry."}, "notes": ["The calculation keeps the crystal's symmetry, so it could miss a gap that needs orbitals or charges to order, or atoms to pair."], "values": {"band_gap_eV": 0.0, "band_gap_with_spin_orbit_eV": 0.0}, "structure": {"cell": {"a": 7.31, "b": 12.611, "c": 7.232, "beta": 109.5}, "sites": [["Cu", "4a", 0, 0.0825, 0], ["Cu", "4a", 0.0086, 0.2495, 0.5013], ["Al", "4a", 0.0127, 0.4134, 0.0105], ["Te", "4a", 0.3734, 0.0869, 0.1218], ["Te", "4a", 0.3769, 0.2558, 0.6295], ["Te", "4a", 0.3914, 0.4157, 0.1291]], "relaxed_in": "r²SCAN+rVV10", "starting_structure": "a calculated one from the Alexandria database"}, "ground_state": {"method": "r²SCAN+rVV10", "program": "dft", "energy_above_hull_meV_per_atom": 6, "band_gap_eV": 0.0, "band_gap_with_spin_orbit_eV": 0.0, "magnetic_order": "none"}, "notes_on_the_results": {"notes": ["When HSE06 is made self-consistent with spin–orbit coupling, there is still no gap."]}, "run_times": {"this_property": ["HSE06 single point with band energies (12 atoms, 60 k-points, bands at 7 k-points): 6.1 min on 16 vCPUs (AMD EPYC).", "HSE06 single point (12 atoms, 60 k-points): 3.2 min on 16 vCPUs (AMD EPYC).", "r²SCAN+SOC single point with band energies (12 atoms, 100 k-points, with a search for the band edges over many further k-points): 47 s on 16 vCPUs (AMD EPYC).", "HSE06+SOC single point with band energies (12 atoms, 60 k-points, bands at 2 k-points): 33 min on 16 vCPUs (AMD EPYC).", "r²SCAN single point (12 atoms, 36 k-points): 15 s on 4 vCPUs (AMD EPYC).", "r²SCAN single point (12 atoms, 288 k-points): 19 s on 16 vCPUs (AMD EPYC).", "r²SCAN single point with band energies (12 atoms, 160 k-points, bands at 241 k-points): 36 s on 16 vCPUs (AMD EPYC).", "Together these used 12 vCPU-hours."]}}